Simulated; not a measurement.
{"property": "XPS core-level shifts at a defect", "host": "wurtzite BeO", "formula": "BeO", "space_group": "P6_3mc", "defect": "Li on a site of Be next to a vacancy of O", "symbol": "Li_Be–v_O(+1)", "charge": 1, "series": ["Core-level shifts of Li in wurtzite BeO", "Core-level shifts of the host's atoms around a guest on a site of Be next to a vacancy of O in wurtzite BeO"], "method": "Every value is calculated by DFT, and not measured, in the plane-wave PAW program VASP 6.6.1. The cell has 224 sites, on a lattice from r²SCAN in our DFT code, with one mean-value k-point, a cutoff of 410 eV and the PAW files Be_GW, Li_GW and O. The start is the lowest state of this charge in an earlier search of many sites, shapes and spins, in r²SCAN and HSE06. Its relaxation is in the meta-GGA r²SCAN, as a closed shell. That state's bonds, charges and core levels are used to choose at most three atoms, within 5.5 Å of the defect. On that structure, r²SCAN, the screened hybrid HSE06 and the GGA PBEsol give each one's binding energy as the difference of two total energies (ΔSCF), without and with a whole core hole. Its electron leaves the cell, the valence electrons relax, and the atoms and the other core electrons are held. The hole has no spin, and there is no spin–orbit coupling. Such an energy holds a constant of the PAW file, so only its shift is given, from a reference in the same supercell. Our own code aligns each cell with the perfect one by its far atoms' core levels, and takes out the potential of a charged defect's images, as Kumagai and Oba's point charges (Phys. Rev. B 89, 195205) in the crystal's calculated static permittivity. Bader charges are from critic2, with the smooth valence density summed in the whole density's basins, so they can differ from all-electron ones. The warm-ups start from neutral atoms' density, which in a charged cell draws a harmless warning from VASP's mixer (BRMIX).", "definitions": "A positive shift is to a higher binding energy. It's that between two peaks of one sample, with one Fermi level, in the limit of few defects. A defect that moves the Fermi level also moves all the peaks together, which isn't counted. A charged defect's own potential is counted, with no screening by free carriers or by a nearby defect of the other sign. The initial-state part is from the Kohn–Sham core level in the ground state, and the screening part is the rest, which is negative where the electrons screen the hole better than at the reference. The final state is the one that an SCF with a closed shell reached, and there are no satellites, widths or intensities. Few atoms lie beside a dilute defect, so a shift doesn't show that its peak could be seen. A small v is a vacancy.", "lab_check": "This method missed its lab check, whose mark was a mean miss of 25%. On 36 shifts of a host's atom with one or two known bonds changed, r²SCAN's mean miss was 0.63 eV, or 56% of the measured shifts' mean size (59% in HSE06 and 52% in PBEsol). Of the 34 that were measured at 0.3 eV or more, it gave 33 the right sign and 1 almost no shift, but it gave the smaller shift of Si–H in silicon the wrong sign. All are lines of O, C, Si, Ge or As, so no metal's line was checked, and none was measured at a lone defect in a bulk crystal. They are of the same bond at a surface, at an interface or in a film, where its strain, screening and charge differ. Our shift was too large in 13 of the 14 where our defect was charged (mostly O–H), and too small in 15 of the 22 where it was neutral. On 6 shifts between two forms of a guest, mostly in heavily doped or implanted samples, r²SCAN's mean miss was 2.55 eV (89%), with every sign right. Most of that miss is from two shifts in SiO₂ between forms of opposite charge, which it made about 2.5 times too large.", "known_error": "In our tests in r²SCAN, a cell about twice as large moved 35 shifts at 16 charged defects by a mean 0.02 eV (1.5% of their mean size) and at most 0.08, and 12 shifts at 6 neutral ones by a mean 0.04 eV (6%) and at most 0.15, at a deep defect in silicon. A cutoff of 600 eV with harder PAW files for the light elements moved 20 shifts by a mean 0.01 eV (0.7%). Like atoms' core levels in the perfect cells differ by up to 0.04 eV, and mostly by under 0.01, so a shift of under 0.1 eV means little. Searching 61 defects again, with three times the random moves, found a lower state at 7 of their 183 stable charges (4%).", "notes": ["For Be 1s, r²SCAN's initial-state shifts are rough, and so are its screening parts. The whole shifts aren't affected."], "lines": [{"line": "Li 1s", "atom": "Li1", "which": "the defect's own Li", "neighbours_in_r²SCAN": "3 O at 1.77 to 1.80 Å", "Bader_charge_in_r²SCAN_e": 0.83, "against": "the line of Li_Be(-1) in the same crystal", "shift_eV": {"r²SCAN": 2.41, "HSE06": 2.47, "PBEsol": 2.37}, "agreement_between_methods": "The three methods agree on the sign. They span 0.10 eV, or 4% of their mean size.", "parts_in_r²SCAN_eV": {"initial_state": 2.23, "screening": 0.18}, "alignment_and_images_included_in_r²SCAN_eV": 0.94, "reference_sites_in_r²SCAN": [{"neighbours": "4 O at 1.81 to 1.83 Å", "Bader_charge_e": 0.82}]}, {"line": "O 1s", "atom": "O2", "which": "the O whose bonds the defect changes most, or one of several such, which is on or near a site of its own, 1.8 Å from the nearest part of the defect", "neighbours_in_r²SCAN": "3 Be at 1.58 to 1.60 Å and 1 Li at 1.77 Å", "Bader_charge_in_r²SCAN_e": -1.69, "against": "the line of O in the perfect crystal", "shift_eV": {"r²SCAN": -0.36, "HSE06": -0.37, "PBEsol": -0.35}, "agreement_between_methods": "The three methods agree on the sign. They span 0.02 eV, or 6% of their mean size.", "parts_in_r²SCAN_eV": {"initial_state": -0.45, "screening": 0.09}, "alignment_and_images_included_in_r²SCAN_eV": 0.39, "reference_sites_in_r²SCAN": [{"neighbours": "4 Be at 1.64 to 1.65 Å", "Bader_charge_e": -1.72}]}, {"line": "Be 1s", "atom": "Be6", "which": "the Be whose bonds the defect changes most, or one of several such, which is on or near a site of its own, 2.1 Å from the nearest part of the defect", "neighbours_in_r²SCAN": "3 O at 1.54 to 1.55 Å", "Bader_charge_in_r²SCAN_e": 1.7, "against": "the line of Be in the perfect crystal", "shift_eV": {"r²SCAN": 1.35, "HSE06": 1.39, "PBEsol": 1.35}, "agreement_between_methods": "The three methods agree on the sign. They span 0.04 eV, or 3% of their mean size.", "alignment_and_images_included_in_r²SCAN_eV": 0.39, "reference_sites_in_r²SCAN": [{"neighbours": "4 O at 1.64 to 1.65 Å", "Bader_charge_e": 1.72}]}], "structure_in_r²SCAN": {"shape": "One Li lies on a 4-fold site of Be, with 3 O at 1.77 to 1.80 Å. A 4-fold site of O is empty, 1.67 Å from the Li.", "largest_force_eV_per_Å": 0.02, "triplet_above_the_closed_shell_at_this_structure_and_k_point_eV": 5.52, "nearest_and_most_shifted_atoms": {"columns": "atom, x, y and z (Å from the defect's middle), Bader charge (e), and initial-state shift (eV; Be 1s, Li 1s and O 1s) from its own site in the perfect crystal, or for one of the defect's own atoms from its reference", "rows": ["Li1 -0.690 0.399 0.254 +0.83 +2.23", "O2 -2.119 -0.489 -0.310 -1.69 -0.45", "O3 -0.636 2.082 -0.309 -1.69 -0.45", "O4 -0.634 0.368 2.053 -1.69 -0.32", "Be7 0.680 -0.393 -2.498 +1.71 +1.06", "Be8 -3.347 0.358 0.268 +1.72 +0.06", "Be9 -1.984 2.721 0.270 +1.72 +0.06", "Be10 -0.656 1.980 -1.890 +1.72 +0.19", "Be11 -2.042 -0.422 -1.890 +1.72 +0.19", "O12 0.693 -1.958 1.918 -1.73 +1.02", "O13 2.043 0.381 1.920 -1.73 +1.02", "O14 3.369 -0.392 -0.252 -1.72 +1.09", "O15 -0.665 0.385 -2.428 -1.73 +0.83", "O16 2.025 -2.722 -0.253 -1.73 +1.08", "O17 0.686 -0.395 -4.544 -1.73 +1.04"]}, "references": {"Li_Be(-1)": "One Li lies on a 4-fold site of Be, with 4 O at 1.81 to 1.83 Å."}, "primitive_cell_Å": ["2.6907 0.0000 0.0000", "-1.3454 2.3303 0.0000", "0.0000 0.0000 4.3706"], "supercell_matrix": [[-3, -5, 1], [-5, -3, -1], [4, 1, -2]], "nearest_image_Å": 12.5}, "run_times": ["r²SCAN relaxation in VASP, with core levels and a triplet's single point, 2 runs (223 to 224 atoms): 760 to 1,119 s each on 16 vCPUs (AMD EPYC, Intel Xeon).", "r²SCAN relaxation of the perfect cell in VASP, with core levels (224 atoms): 248 s on 16 vCPUs (AMD EPYC).", "r²SCAN single point in VASP, and its Bader charges in critic2, 3 runs (223 to 224 atoms): 232 to 473 s each on 16 vCPUs (AMD EPYC, Intel Xeon).", "r²SCAN single points without a core hole and with each, in VASP, from a semilocal warm-up, 4 runs (223 to 224 atoms): 400 to 952 s each on 16 vCPUs (AMD EPYC, Intel Xeon).", "HSE06 single point without a core hole, in VASP, from a semilocal warm-up, 3 runs (223 to 224 atoms): 876 to 1,024 s each on 16 vCPUs (AMD EPYC, Intel Xeon).", "HSE06 single point with a core hole, in VASP, from a semilocal warm-up, 6 runs (223 to 224 atoms): 675 to 986 s each on 16 vCPUs (AMD EPYC, Intel Xeon).", "PBEsol single points without a core hole and with each, in VASP, from a semilocal warm-up, 4 runs (223 to 224 atoms): 211 to 350 s each on 16 vCPUs (AMD EPYC, Intel Xeon).", "PBEsol single point without a core hole, in VASP, from a semilocal warm-up (224 atoms): 63 s on 16 vCPUs (AMD EPYC)."]}